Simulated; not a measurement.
{"formula": "Gd3Mg2Au3In", "space_group": "Amm2", "property": "Mössbauer parameters", "of": {"nucleus": "197Au"}, "method": {"name": "r²SCAN", "program": "dft", "known_error": "Those of linear gold(I) were 11 to 38% too small, and those of square-planar gold(III) up to 1.9 mm/s off, most of all where the measured one is near zero. These runs use the DFT code's usual PAW data, as the ground state did."}, "notes": ["The hyperfine field rests on the calculated magnetic order, leaves out its orbital and dipolar parts, which can be as large, and isn't given as a value. It has hardly been tested at this nucleus, and may be several times off.", "Spin–orbit coupling is left out, which can move the gradients at and beside Gd, Au and In. In our tests it moved some heavy elements' by next to nothing, and Bi's in Bi₂Se₃ by over half.", "The gradients are those of the magnetic state, whose order, uneven filling of the orbitals or slight distortion can give a site a gradient or an asymmetry that the structure's symmetry forbids.", "The line was fitted to shifts from −1.47 to +2.45 mm/s, so one outside that range may be further off.", "The remaining notes are on the crystal's structure and ground state.", "r²SCAN can choose the wrong magnetic order in a metal."], "caution": "Some of these results are doubtful; see the notes after them.", "values": {"sites": {"Au1": {"isomer_shift_mm_per_s": null, "quadrupole_splitting_mm_per_s": 0.89, "Vzz_1e21_V_per_m2": 8.37, "asymmetry": 0.07, "Vzz_axis": "along a", "contact_hyperfine_field_T": null}, "Au2": {"isomer_shift_mm_per_s": null, "quadrupole_splitting_mm_per_s": 2.37, "Vzz_1e21_V_per_m2": 22.3, "asymmetry": 0.1, "Vzz_axis": "along a", "contact_hyperfine_field_T": null}}}, "structure": {"cell": {"a": 4.097, "b": 13.161, "c": 7.716}, "sites": [["Gd", "2a", 0, 0, 0], ["Gd", "4d", 0, 0.2045, 0.3783], ["Mg", "4e", 0.5, 0.1228, 0.7072], ["Au", "2a", 0, 0, 0.5985], ["Au", "4e", 0.5, 0.17, 0.0806], ["In", "2b", 0.5, 0, 0.3356]], "relaxed_in": "r²SCAN", "starting_structure": "a guess, made by putting other elements into another crystal's structure, and relaxing or resizing it with learned potentials"}, "ground_state": {"method": "r²SCAN", "program": "dft", "energy_above_hull_meV_per_atom": 0, "magnetic_order": "antiferromagnetic"}, "notes_on_the_results": {"notes": ["The parameters are for atoms at rest. Velocities are for the γ ray of 77.3 keV. The splitting has the sign of eQVzz, for the ground level's tabulated quadrupole moment Q of +547 mb (Stone, IAEA, INDC(NDS)-0833, 2021). A site's number counts its element's sites in the structure's order.", "At Au1 the isomer shift comes out as +5.75 mm/s.", "At Au1, a coarser mesh of k-points changes the quadrupole splitting by 0.09 mm/s.", "At Au1 the calculation gives a contact hyperfine field of size 29.5 T.", "At Au2 the isomer shift comes out as +6.30 mm/s.", "At Au2 the calculation gives a contact hyperfine field of zero.", "By Löwdin's projections in the DFT code, Au1's d orbitals hold 9.67 electrons, and dxy + dx²−y² − (dxz + dyz)/2 − dz² is −0.02, with z along the axis of Vzz; Au2's d orbitals hold 9.58 electrons, and dxy + dx²−y² − (dxz + dyz)/2 − dz² is +0.02, with z along the axis of Vzz. These counts move charge from anions to cations, so they compare only between sites with like neighbours, and to about 0.03 electron. A positive imbalance makes Vzz more positive, but uneven p orbitals, which aren't counted, often outweigh it.", "The isomer shift is against a source in Pt, from the density at the nucleus by a straight line that is fitted to the measured shifts of 12 sites. It misses those by nearly a fifth of their range, so the shift isn't given as a value."]}, "run_times": {"this_property": ["r²SCAN single point with electric field gradients (18 atoms, 480 k-points, spin-polarised): 3.4 min on 16 vCPUs (Intel Xeon).", "r²SCAN single point with electric field gradients on a coarser k-mesh as a check (18 atoms, 240 k-points, spin-polarised): 2.2 min on 16 vCPUs (Intel Xeon).", "r²SCAN single point (18 atoms, 240 k-points, spin-polarised): 2.4 min on 16 vCPUs (Intel Xeon).", "Together these used 2.1 vCPU-hours."]}}